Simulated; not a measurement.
{"formula": "In2O3", "space_group": "Pbcn", "property": "pair of antisites", "of": {"defect": "In and O on each other's sites", "charge": 0}, "method": {"name": "r²SCAN supercell, relaxed in a fixed cell", "program": "dft", "known_error": "It wasn't checked against measurement; in our tests larger cells changed it by up to 0.52 eV, and may change it by more where the two atoms aren't neighbours or leave their sites."}, "notes": ["DFT relaxed at least one pair, and any others may have been relaxed only by a learned potential (PET-OMat).", "Only the neutral defect was calculated, though in a crystal with a gap a charged one may cost less.", "The remaining notes are on the crystal's structure and ground state.", "The gap of an oxide of Zn, Cd, In or tetravalent Sn in r²SCAN is often half the real one."], "caution": "Some of these results are doubtful; see the notes after them.", "structure": {"cell": {"a": 7.974, "b": 5.516, "c": 5.611}, "sites": [["In", "8d", 0.1146, 0.2475, 0.0288], ["O", "4c", 0, 0.9573, 0.25], ["O", "8d", 0.1508, 0.3903, 0.3955]], "relaxed_in": "r²SCAN", "starting_structure": "a calculated one from the Materials Project"}, "values": {"energy_to_exchange_two_nearby_atoms_eV": null}, "ground_state": {"method": "r²SCAN", "program": "dft", "energy_above_hull_meV_per_atom": 39, "magnetic_order": "none"}, "notes_on_the_results": {"notes": ["Its energy isn't settled. No pair that was calculated stays exchanged: on relaxing, an atom goes back to its own site.", "The remaining notes are on the crystal's structure and ground state.", "The crystal lies 39 meV per atom above another structure of this formula, a measured one (COD 2310009) in space group Ia-3."]}, "run_times": {"this_property": ["The learned potential PET-OMat, relaxations of a supercell with an antisite pair, 2 runs (80 atoms): 94 s (5 defect positions) and 2.5 min (6 defect positions) on 16 vCPUs (AMD EPYC).", "r²SCAN relaxation in a fixed cell, 11 runs (80 atoms, 8 k-points): from 71 s (16 steps) to 3.5 min (31 steps) on 16 vCPUs (AMD EPYC), summing to 24 min.", "r²SCAN single point, 22 runs (80 atoms, 8 k-points, spin-polarised): 33 to 54 s each on 16 vCPUs (AMD EPYC), summing to 16 min.", "r²SCAN single point, 2 runs (20 atoms): 14 s (32 k-points) and 17 s (64 k-points) on 4 vCPUs (AMD EPYC).", "Together these used 12 vCPU-hours.", "Its runs, timed or not, include those on the perfect crystal."]}}